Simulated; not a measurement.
{"formula": "Ce2PtGa", "space_group": "Amm2", "property": "relaxed structure and formation energy", "method": {"name": "r²SCAN", "program": "dft", "known_error": "On alloys and other crystals with few anions or none in our tests, it missed measured formation enthalpies by 0.05 eV per atom and volumes by 1.5% on average. Its competing phases and elements may have used any of our builds. Put on one zero, their energies agreed within 0.13 meV per atom in nine of ten, but about one magnetic run in fifty ended in another state."}, "notes": ["A learned potential took the relaxation's first steps, and DFT finished it. No distortion of lower symmetry was looked for, except any that an order of spins or orbitals brings, so the crystal may be unstable against one.", "The values with spin–orbit coupling rest on a further run, with no atom moved and the spins started along c. All the others leave it out.", "The hull is built from a list of measured and predicted phases of these elements, in the same method. Most of those were relaxed by a learned potential and then loosely by DFT, which in a few left the potential's cell as it was.", "In our tests the cohesive energies of 22 transition metals missed by 0.4 eV per atom on average, and a compound carries its elements' errors in proportion.", "The states at the Fermi level are averaged over about 0.1 eV.", "A label such as Ce1 counts that element's sites, in the structure's order.", "The formation energy is relative to fcc Ce, fcc Pt and α-Ga.", "Our list of phases has no other structure of this formula, so none was compared.", "r²SCAN leaves the 4f electron of trivalent Ce at the Fermi level, which can make an insulator a metal. A partly filled 4f shell has several states in r²SCAN, and a calculation can end in one that is up to 0.1 eV per atom above the lowest.", "r²SCAN can give a metal moments that are too large, or that the real one lacks, and can choose the wrong order.", "The moment on Ce is the spin alone, without the orbital moment, which opposes the spin and is usually larger."], "structure": {"cell": {"a": 4.361, "b": 4.122, "c": 11.084}, "sites": [["Ce", "2a", 0, 0, 0], ["Ce", "2b", 0.5, 0, 0.2847], ["Pt", "2a", 0, 0, 0.7206], ["Ga", "2b", 0.5, 0, 0.573]], "relaxed_in": "r²SCAN", "before_relaxation": {"source": "a calculated one from the Open Quantum Materials Database", "space_group": "Amm2", "cell": {"a": 4.444, "b": 4.221, "c": 11.245}, "sites": [["Ce", "2a", 0, 0, 0], ["Ce", "2b", 0.5, 0, 0.2836], ["Pt", "2a", 0, 0, 0.7176], ["Ga", "2b", 0.5, 0, 0.5725]]}}, "values": {"formation_energy_eV_per_atom": -0.867, "energy_above_hull_meV_per_atom": 45, "cohesive_energy_eV_per_atom": 4.98, "band_gap_eV": 0.0, "states_at_fermi_level_per_eV_per_atom": 1.14, "unenhanced_sommerfeld_coefficient_mJ_per_K2_per_mol_of_atoms": 2.69, "density_g_per_cm3": 9.09, "volume_Å3_per_atom": 24.9, "magnetic_order": "antiferromagnetic", "kind_of_order_is_decided_in_this_method": true, "net_moment_μB_per_formula_unit": 0.0, "formation_energy_with_spin_orbit_eV_per_atom": -0.858, "band_gap_with_spin_orbit_eV": 0.0, "states_at_fermi_level_with_spin_orbit_per_eV_per_atom": 1.2, "dimensions_of_bonding": 3, "is_polar": true, "nearest_neighbours_Å": {"Pt–Ga": 2.73, "Ce–Pt": 3.08}, "neighbours": {"Ce1": "3 Pt (1 at 3.10 and 2 at 3.20 Å), 4 Ga at 3.11 Å and 6 Ce (4 at 3.83 and 2 at 3.84 Å)", "Ce2": "4 Pt at 3.08 Å, 3 Ga (2 at 3.12 and 1 at 3.20 Å) and 6 Ce (4 at 3.83 and 2 at 3.84 Å)", "Pt": "2 Ga at 2.73 Å (106° apart) and 7 Ce (4 at 3.08, 1 at 3.10 and 2 at 3.20 Å)", "Ga": "2 Pt at 2.73 Å (106° apart) and 7 Ce (4 at 3.11, 2 at 3.12 and 1 at 3.20 Å)"}, "lowest_mixture_of_other_formulas": [{"formula": "CeGa", "space_group": "Cmcm", "share_of_atoms": 0.5, "formation_energy_eV_per_atom": -0.618, "structure_is_from": "the Materials Project"}, {"formula": "CePt", "space_group": "Cmcm", "share_of_atoms": 0.5, "formation_energy_eV_per_atom": -1.208, "structure_is_from": "the Materials Project"}], "energy_above_that_mixture_meV_per_atom": 45}, "notes_on_the_results": {"notes": ["The relaxed crystal is itself among the listed phases, one from OQMD."]}, "run_times": {"relaxation_and_ground_state": ["The learned potential PET-MAD, first guess at the structure, which DFT may not use (4 atoms): 13 s on 4 vCPUs (AMD EPYC).", "r²SCAN single point, 8 runs: from 8 s (4 atoms, 120 k-points, spin-polarised) to 57 s (8 atoms, 240 k-points, spin-polarised, light settings) on 4 vCPUs (Intel Xeon), summing to 4.2 min.", "r²SCAN single point, 6 runs (8 atoms, spin-polarised): from 9 s (270 k-points, light settings) to 54 s (1,056 k-points) on 16 vCPUs, summing to 3.6 min.", "r²SCAN relaxation (4 atoms, 420 k-points, spin-polarised, 6 steps): 35 s on 4 vCPUs (Intel Xeon 6975P-C).", "r²SCAN relaxation, 2 runs (spin-polarised, 6 steps): 67 s (4 atoms, 2,112 k-points) and 70 s (8 atoms, 1,056 k-points) on 16 vCPUs (AMD EPYC).", "r²SCAN single point (8 atoms, 240 k-points, spin-polarised, light settings): 7.5 min on 4 vCPUs (Intel Xeon).", "r²SCAN single point with band energies (8 atoms, 1,056 k-points, bands at 219 k-points, spin-polarised): 58 s on 16 vCPUs (AMD EPYC).", "r²SCAN single point with density of states (8 atoms, 147 k-points, 1,176-point k-mesh for the density of states, spin-polarised): 18 s on 16 vCPUs (AMD EPYC).", "r²SCAN+SOC single point with density of states (8 atoms, 147 k-points, 1,176-point k-mesh for the density of states): 55 s on 16 vCPUs (AMD EPYC).", "Together these used 3.0 vCPU-hours."]}}